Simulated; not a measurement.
{"formula": "CmFeAsO", "space_group": "P4/nmm", "property": "electric field gradients and quadrupole couplings", "method": {"name": "r²SCAN", "program": "dft", "known_error": "In our tests on 74 crystals, none a known magnet or with a U, 83 quadrupole couplings lay typically 10% from the measured ones, but small ones can be far off, and in four salts with nearly degenerate d orbitals Fe's Mössbauer splittings were mostly 1.6 to 3 times too large."}, "notes": ["The gradients are for atoms at rest. Vzz is the tensor's principal value of largest size. A coupling is the size of eQVzz/h, for the isotope's tabulated quadrupole moment Q (Stone, IAEA, INDC(NDS)-0833, 2021).", "Spin–orbit coupling is left out, which can move the gradients at and beside Cm. In our tests it moved some heavy elements' by next to nothing, and Bi's in Bi₂Se₃ by over half.", "The gradients are those of the magnetic state, whose order, uneven filling of the orbitals or slight distortion can give a site a gradient or an asymmetry that the structure's symmetry forbids. Where it makes a site's atoms differ, the largest is given. An NQR line leaves out the hyperfine field of that order, which would split it.", "The remaining notes are on the crystal's structure and ground state.", "Nearly all the compounds of Cm from which the hull is built are copies of like elements' compounds, so a missing competing phase is likelier than usual.", "In square sheets of Fe in tetrahedra, r²SCAN gives moments that are too large, and often a gap. Real crystals with such sheets are mostly metals, with smaller moments or, as in FeSe and LiFeAs, no magnetic order.", "r²SCAN can choose the wrong magnetic order, or give one to a crystal that really has none."], "caution": "Some of these results are doubtful; see the notes after them.", "structure": {"origin_choice": 2, "cell": {"a": 3.958, "c": 8.677}, "sites": [["Cm", "2c", 0.25, 0.25, 0.362], ["Fe", "2a", 0.75, 0.25, 0], ["As", "2c", 0.25, 0.25, 0.8366], ["O", "2b", 0.75, 0.25, 0.5]], "relaxed_in": "r²SCAN", "starting_structure": "a guess, made by putting other elements into another crystal's structure, with its cell estimated from like compounds, by learned potentials and a fit to DFT's volumes"}, "values": {"sites": {"Cm": {"Vzz_1e21_V_per_m2": null}, "Fe": {"Vzz_1e21_V_per_m2": -2.26, "asymmetry": 0.83}, "As": {"Vzz_1e21_V_per_m2": -2.88, "asymmetry": 0.26, "Vzz_axis": "along c", "isotope": "75As", "quadrupole_coupling_size_MHz": 21.7, "highest_NQR_line_MHz": 10.9}, "O": {"Vzz_1e21_V_per_m2": 0.84, "asymmetry": 0.82, "isotope": "17O", "quadrupole_coupling_size_MHz": 0.52, "highest_NQR_line_MHz": 0.142}}}, "ground_state": {"method": "r²SCAN", "program": "dft", "energy_above_hull_meV_per_atom": 0, "magnetic_order": "antiferromagnetic"}, "notes_on_the_results": {"notes": ["In 10²¹ V/m², Vzz comes out as +22.6 (asymmetry 0.15) at Cm. That isn't given as a value, since the f shell may be partly filled, and this calculation can't be relied on for which of its orbitals are filled.", "By Löwdin's projections, As's p orbital along the axis of Vzz holds 1.38 electrons, and the two across it 1.35 each on average. These counts move charge from anions to cations, so they compare only between sites with like neighbours, and to about 0.03 electron. In our tests an imbalance of under 0.2 electron followed the gradient poorly.", "Where the asymmetry is near 1, Vzz's sign and axis say little.", "The remaining notes are on the crystal's structure and ground state.", "In its magnetic order, a distortion strains the crystal by up to 1.1%, which is averaged out in the structure that is given."]}, "run_times": {"this_property": ["r²SCAN single point with electric field gradients (16 atoms, 150 k-points, spin-polarised): 64 s on 16 vCPUs (Intel Xeon).", "r²SCAN single point (16 atoms, 150 k-points, spin-polarised): 63 s on 16 vCPUs (Intel Xeon).", "Together these used 34 vCPU-minutes."]}}